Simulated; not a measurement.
{"formula": "PdAu6In2", "space_group": "C2/m", "property": "Bader charges", "method": {"name": "r²SCAN, with Bader's analysis of the density", "program": "our DFT code", "known_error": "In our tests on over 100 crystals, our DFT code's and VASP's mean charges of an element differed by 0.01 e in the median, and by about 0.3 e at most, in perchlorates, where our DFT code's match a calculation with all the electrons."}, "notes": ["Sites are numbered by element in the order of the structure's list, and are given only where an element's atoms differ by 0.05 e or more.", "A Bader charge is not an oxidation state: in a salt it's usually smaller, and in an alloy it also counts how the atoms share the space.", "Our own script averages the atoms' charges, and gives any maximum of the density on a bond between two like atoms of a non-metal or metalloid to those atoms.", "Electrons between the atoms, as in an electride, count as an atom's unless the density has a maximum there.", "The values leave out spin–orbit coupling."], "structure": {"cell": {"a": 12.855, "b": 4.035, "c": 6.559, "beta": 108.39}, "sites": [["Pd", "2a", 0, 0, 0], ["Au", "4i", 0.1055, 0, 0.6656], ["Au", "4i", 0.2216, 0, 0.3342], ["Au", "4i", 0.3305, 0, 0.0006], ["In", "4i", 0.4423, 0, 0.6866]], "relaxed_in": "r²SCAN", "starting_structure": "a calculated one from the Alexandria database"}, "values": {"mean_charges_e": {"Pd": -0.21, "Au": -0.26, "In": 0.89}, "charges_of_unlike_sites_e": {"Au1": -0.33, "Au2": -0.26, "Au3": -0.19}, "mean_basin_volumes_Å3": {"Pd": 16.8, "Au": 19.0, "In": 15.4}}, "ground_state": {"method": "r²SCAN", "program": "our DFT code", "energy_above_hull_meV_per_atom": 15, "magnetic_order": "none"}, "notes_on_the_results": {"notes": ["The remaining notes are on the crystal's structure and ground state.", "Another structure of this formula, one from Alexandria in space group C2/m too but with its atoms arranged differently, lies 11 meV per atom below the crystal."]}, "run_times": {"this_property": ["Our DFT code, r²SCAN single point with Bader charges (9 atoms, 560 k-points): 9 s on 16 vCPUs (AMD EPYC)."]}}